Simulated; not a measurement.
{"film": "amorphous In–Zn oxide (In:Zn = 5:1)", "defect": "one F in place of an O", "series": "F atoms in place of O in amorphous In–Zn oxide (In:Zn = 5:1), from site to site", "method": "Plane-wave PAW DFT in our DFT code, at the one k-point (¼, ¼, ¼) and at the film's own fixed lattice. r²SCAN found the structures, with the middle of a smooth cutoff at 330 eV in the searches and then at 540 eV. HSE06, DD-PBE0 and HISS are single points at those structures, at 510 eV. DD-PBE0 has 1/ε∞ = 0.244 of exact exchange, by the film's calculated ε∞, and HISS is a double range-separated hybrid. An even number of electrons was relaxed without spin, and then tested for a lower magnetic state in r²SCAN, but not in the hybrids. \"HSE06, relaxed\" is no single point, but has each structure converged again in HSE06. At each charge DFT relaxed starting structures about the site. Where a first round of those gave a form of the wanted sort, with an even number of electrons, a learned potential proposed more. The lowest form of that sort was taken, which needn't be the lowest in the cell. Where hops were searched, it then settled, step by step, into any lower minimum that it reaches with its charge kept, either over less than 0.2 eV or, if that minimum is no hop away, by a way no higher than its lowest hop. The film wasn't annealed about it. At +1 it's the ion F⁻ at the chosen O's site, or within 2.5 Å of it. At −1, r²SCAN searched for a form that traps two further electrons on metals, of which one lies within 4.2 Å of that site or of the ion. Where there is none, or the level (+1/−1) lies over the conduction edge, it's a shallow donor as far as this search shows, and any such trap is at most metastable. Its starts had the ion at or beside its site, so that form and level are for an ion that has had no time to diffuse away. Parting into a neutral vacancy and a distant ion is often lower, and is estimated apart, where both were calculated. That adds the vacancy's formation energy to that of the added ion that is its cell's lowest in r²SCAN, with no interaction or barrier. Charge 0 wasn't searched, since all three traps of one electron that we tested gave it to the band in a larger cell. A formation energy has the Fermi level at the same method's conduction edge, counts F from ½F₂ and O from ½O₂ at rest, and has Kumagai and Oba's correction for a charge's images. A level (q/q′) is the Fermi level at which those charges' lowest forms tie. Unless they say otherwise, levels are counted from the same method's conduction edge in the perfect cell, with its atoms at rest, so a positive one is in the band. The valence edge is that cell's highest filled level, and a level under it means that the holes would rather be in the band. Two charges' forms may lie at different places, and what is calculated from both then includes the energy of that move. The edges are from a 2×2×2 mesh through Γ. Electrons that spread over more than a quarter of the atoms are the band's, and give no value. Atoms' charges and spins, lengths and harmonic wavenumbers are r²SCAN's, the last with all but the defect's own atoms held. A free energy adds the ideal gases, those atoms' modes and an O₂'s spin states, less the chosen O's three modes for each O of the film that those atoms include or replace, and no other change in the film's vibrations or edges. To see whether the glass itself had relaxed, each of r²SCAN's forms was undone and relaxed, which can miss a gain. A form one hop away wasn't, and may include one. It's the end of a hop that was recorded, and others may end lower. In, Ga and Zn count as bonded to O, F or N within 2.65, 2.35 and 2.5 Å, and to Cl within 0.35 more. Two anions are bonded within 2.1 Å, or 2.3 with Cl. A metal's count of O leaves out an added O₂. Its bond to O is broken or made if it passes that length by 0.15 Å on both sides. Coordinates are in Å from the middle of the defect's anions, or from the O that has most of a lone hole, as are a form's distances to the chosen site and to other forms. The film's change leaves out any atom that is added or taken out, with its bonds.", "film's_making": "The film is modelled by 7 cubic, periodic and stoichiometric cells of 174 atoms, with no surface and no hydrogen of their own. A learned potential cooled each from a melt, at 30 K/ps from 1,900 to 700 K, at no pressure. Most compositions were cooled more slowly, but those like this one then tend to crystallise. 1 more of this film's cells was dropped for beginning to crystallise. r²SCAN relaxed the cells to zero pressure, though a cube keeps a shear stress of about 1 GPa, and aged them: it put a vacancy (neutral, and +2) or a proton at each O, or a hydride beside each metal atom, relaxed, undid that and relaxed again, and kept any form that was over 0.04 eV lower with no O–O or metal–metal bond. A wider search can still find lower ones. A sputtered or ALD film isn't made so, and its structure may differ.", "known_errors": "At 30 sites of ten such defects in three compositions, r²SCAN's search was repeated with up to twice the starts and other random shakes. Of their 55 forms, 51 kept their energy within 0.05 eV. The other four differed by 0.3 to 0.5 eV (20 to 35% of r²SCAN's mean gap), two each way, so a search can miss a lower form. The two that fell were among the five traps beside F or Cl, so the level (+1/−1) may well be too high, there by 0.15 eV. In cells four times as large, relaxed again in r²SCAN at the lower cutoff and with no new search, 55 formation energies moved by 0.13 eV, and 39 levels by 0.12 (root mean squares; both about 9% of that gap). Those of charged added O, of two holes and of two trapped electrons moved by up to 0.5. At the same structures, 16 r²SCAN levels differed in VASP by 0.04 eV, and 47 formation energies by 0.08 (root mean squares; 3 and 6% of that gap). From each method's conduction edge, 27 two-electron levels of added O, and of N, F or Cl in an O's place, lay on average 0.60 eV higher in r²SCAN than in the RPA with G₀W₀'s edge, and 0.42 higher in HSE06 (20 and 14% of G₀W₀'s gap). DD-PBE0's and HISS's differed from the RPA's by 2 and 4% of it (root mean squares).", "lab_check": "No energy or level of this defect in an amorphous film was compared with a measurement, so those and their trends with composition are unchecked. In crystals, the enthalpies of making ZnF₂ and GaF₃ from their metals' oxides and F₂, with O₂ given off, were compared with measured ones, at 298 K and with r²SCAN's harmonic modes. HSE06's were 2.5% off (0.05 eV for each F; a root mean square), within our bar of 0.2 eV, r²SCAN's and DD-PBE0's 3%, and HISS's 6%. In crystalline In₂O₃ and ZnO, r²SCAN's search found no form that traps further electrons. That agrees with measured films of In₂O₃ and (Mg,Zn)O, in which F is a shallow donor, though most of their F gives no carrier. HSE06's gap of amorphous InGaZnO₄ is 21% under measured ones, and DD-PBE0's and HISS's are 8 to 9% over.", "cell": {"atoms": "In60 Zn12 O102", "side_Å": 13.25, "film's_density_g/cm³": 6.63}, "site": "cell 4, site 76 (In3), an O that was chosen at random, apart from its cell's others", "that_O_in_the_perfect_film": {"its_metals_(and_how_many_O_each_has)": "In at 2.04 Å (5 O), In at 2.11 Å (6 O), In at 2.15 Å (6 O)", "Bader_charge_e": -1.28, "electron's_potential_energy_over_the_mean_at_O_eV": 0.48, "atoms_within_3.5_Å_of_it_xyz": "O 0.00 0.00 0.00; In 1.77 -1.02 0.03; In -1.51 -0.92 -1.15; In -0.10 1.34 1.68; O -1.57 -0.17 2.38; Zn -0.80 -1.96 1.96; O 1.45 2.39 0.85; O -1.31 -2.65 -0.03; O 0.15 -1.12 -2.78; O -1.80 0.84 -2.26; O 1.01 -2.58 1.31; O -1.91 2.31 0.75; O 1.69 0.40 2.72; O 2.71 -0.05 -1.83; In -1.52 2.71 -1.24"}, "cell's_gap_eV": {"r²SCAN": 0.75, "HSE06": 1.75, "DD-PBE0": 2.38, "HISS": 2.64, "HSE06, relaxed": 1.83}, "calculated_static_permittivity_in_the_correction": 15.4, "charges": [{"charge": "+1", "starting_structures": "26", "it_is": "a fluoride ion", "its_anions": [{"atom": "F", "its_metals_(and_how_many_O_each_has)": "In at 2.13 Å (4 O), In at 2.25 Å (5 O), In at 2.36 Å (5 O)", "Bader_charge_e": -0.79}], "from_the_chosen_site_Å": 0.07, "film's_change": {"furthest_move": "O by 0.27 Å"}, "atoms_within_3.5_Å_xyz": "F 0.00 0.00 0.00; In 1.87 -1.02 0.09; In -1.66 -0.95 -1.19; In -0.07 1.48 1.84; O 1.44 2.25 0.72; O -1.48 -0.09 2.40; O -1.30 -2.56 0.04; O 0.09 -1.09 -2.69; O -1.79 0.88 -2.17; Zn -0.79 -1.94 2.10; O 1.02 -2.48 1.35; O -1.85 2.34 0.81; O 2.64 0.01 -1.71; O 1.69 0.45 2.75; In -1.50 2.77 -1.19", "its_own_atoms'_wavenumbers_cm⁻¹": [356, 306, 206], "formation_energy_eV": {"r²SCAN": -1.93, "HSE06": -1.74, "DD-PBE0": -1.47, "HISS": -1.35, "HSE06, relaxed": -1.7}, "of_which_the_images'_correction_in_r²SCAN_eV": 0.11, "to_add_for_a_free_energy_eV": {"against": "1 bar of F₂ and 0.2 bar of O₂", "100 °C": -0.06, "400 °C": -0.11}}, {"charge": "−1", "starting_structures": "45, of which 40 shared their charge with a band, or had no bond to hold it", "it_is": "a fluoride ion, with two electrons trapped near it", "its_anions": [{"atom": "F", "its_metals_(and_how_many_O_each_has)": "In at 2.13 Å (4 O), In at 2.15 Å (3 O), In at 2.51 Å (5 O)", "Bader_charge_e": -0.79}], "trapped_electrons": {"of_the_highest_filled_level": "In with 4 O has 15% (and gains 0.45 e), In with 3 O has 13% (and gains 0.41 e)", "closest_of_those_metals": "In–In at 2.79 Å, against 4.99 in the perfect film"}, "from_the_chosen_site_Å": 0.2, "film's_change": {"furthest_move": "In by 2.45 Å", "move_over_0.5_Å": "3 In and 4 O", "bonds_broken": "7 In–O", "bonds_made": "5 In–O"}, "atoms_within_3.5_Å_xyz": "F 0.00 0.00 0.00; In 1.82 -1.11 0.06; In -0.09 0.98 -1.91; In -0.28 1.69 1.84; O 1.22 2.28 0.60; Zn -1.10 -1.72 1.70; O -1.60 0.06 2.34; O 0.80 -2.41 1.34; O -1.50 -2.50 -0.09; O -2.13 1.17 -1.81; O 0.11 -0.83 -3.05; O 2.74 -0.21 -1.72; O 1.47 0.76 2.96; O -2.08 2.56 0.87", "its_own_atoms'_wavenumbers_cm⁻¹": [365, 306, 224], "trapped_electrons'_Kohn–Sham_level_from_the_conduction_edge_eV": {"r²SCAN": 0.28, "HSE06": -0.06, "DD-PBE0": -0.63, "HISS": -0.37}, "formation_energy_eV": {"r²SCAN": 1.98, "HSE06": 1.74, "DD-PBE0": 1.5, "HISS": 1.58}, "of_which_the_images'_correction_in_r²SCAN_eV": 0.03, "to_add_for_a_free_energy_eV": {"against": "1 bar of F₂ and 0.2 bar of O₂"}}], "between_the_charges'_forms_in_r²SCAN_Å": {"+1 and −1": 0.2}, "levels_from_the_conduction_edge_eV": {"(+1/−1)": {"r²SCAN": 1.95, "HSE06": 1.74, "DD-PBE0": 1.48, "HISS": 1.47}}, "stablest_of_these_charges_at_the_conduction_edge,_before_any_hop": {"r²SCAN": "+1", "HSE06": "+1", "DD-PBE0": "+1", "HISS": "+1"}, "those_methods_agree_on_it": true, "formation_energy_of_this_site's_bare_vacancy,_before_any_settling_elsewhere,_by_charge_eV": {"+2": {"r²SCAN": 2.37, "HSE06": 2.49, "DD-PBE0": 3.06, "HISS": 3.66, "HSE06, relaxed": 2.56}, "0": {"r²SCAN": 3.41, "HSE06": 3.05, "DD-PBE0": 3.06, "HISS": 3.43, "HSE06, relaxed": 3.06}}, "energy_of_filling_it_from_½F₂,_with_electrons_at_the_conduction_edge_eV": {"from charge 0 to +1": {"r²SCAN": -5.34, "HSE06": -4.8, "DD-PBE0": -4.53, "HISS": -4.78, "HSE06, relaxed": -4.76}, "from charge +2 to +1": {"r²SCAN": -4.3, "HSE06": -4.23, "DD-PBE0": -4.52, "HISS": -5.02, "HSE06, relaxed": -4.27}}, "if_it_parts_into_that_vacancy_and_a_distant_ion": {"added_ions_compared_in_this_cell": 2, "formation_energy_of_the_lowest_at_−1_eV": {"r²SCAN": -3.04, "HSE06": -2.96, "DD-PBE0": -3.24, "HISS": -3.63, "HSE06, relaxed": -2.99}, "its_sum_with_the_neutral_vacancy's_eV": {"r²SCAN": 0.37, "HSE06": 0.09, "DD-PBE0": -0.18, "HISS": -0.21, "HSE06, relaxed": 0.06}, "that_sum_over_the_searched_form_at_−1_eV": {"r²SCAN": -1.61, "HSE06": -1.65, "DD-PBE0": -1.68, "HISS": -1.79}, "level_(+1/−1)_with_that_sum,_from_the_conduction_edge_eV": {"r²SCAN": 1.15, "HSE06": 0.92, "DD-PBE0": 0.64, "HISS": 0.57, "HSE06, relaxed": 0.88}}, "notes": ["At charge −1, in r²SCAN and HSE06, the highest filled level lies over the conduction edge or within 0.3 eV of it, so in a larger cell the band may take its electrons.", "At charge −1, relaxing in HSE06 led to another structure, with a move of 0.7 Å, so that has no value.", "At charge −1, the film doesn't go back once the defect is undone, but in r²SCAN stays 1.75 eV over where it began.", "In r²SCAN, HSE06, DD-PBE0 and HISS it's a shallow donor here, unless the ion can leave its site behind, and this form at −1 is at most metastable."], "note_on_the_runs": "A run of rough relaxations has up to four, with the time of all and the steps of the longest.", "run_times": ["rough r²SCAN relaxations of a search, in our DFT code, 30 runs (174 atoms): 112 to 2,101 s each on 4 vCPUs (AMD EPYC, Intel Xeon).", "relaxations with a learned potential, and not DFT (174 atoms): 7 s on one shared H100.", "r²SCAN relaxation and single point, in our DFT code, 3 runs (174 atoms): 163 to 378 s each on 8 vCPUs (AMD EPYC).", "single points in HSE06, DD-PBE0, HISS, with the search for lower states, in our DFT code, 2 runs (174 atoms): 52 to 54 s each on one H100.", "HSE06 relaxation and single point, in our DFT code, 2 runs (174 atoms): 27 to 30 s each on one H100.", "r²SCAN force constants by finite differences, in our DFT code, 3 runs (174 atoms): 222 to 466 s each on 8 vCPUs (AMD EPYC, Intel Xeon).", "the molecule F₂ in each method, with its modes, in our DFT code (2 atoms): 262 s on 8 vCPUs (AMD EPYC 9755).", "the molecule O₂ in each method, in our DFT code (2 atoms): 76 s on one H200.", "rough r²SCAN relaxations of a search, in our DFT code (174 atoms): 12 s on one H200.", "r²SCAN relaxation and single point, in our DFT code (174 atoms): 16 s on one H200.", "single points in HSE06, DD-PBE0, HISS, with the search for lower states, in our DFT code (174 atoms): 54 s on one H200.", "HSE06 relaxation and single point, in our DFT code (174 atoms): 27 s on one H200.", "single points in r²SCAN, HSE06, DD-PBE0, HISS, with the search for lower states, in our DFT code (174 atoms): 130 s on one H200.", "single points in HSE06, with the search for lower states, in our DFT code (174 atoms): 44 s on one H200."]}